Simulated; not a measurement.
{"formula": "Sc3Ga3Al", "space_group": "C2/m", "property": "magnetic ground state among collinear orders", "method": {"name": "r²SCAN", "program": "dft", "known_error": "On metals with no moment on V to Ni or in an f shell in our tests, it told rightly whether a magnet has a net moment or is an antiferromagnet in 4 of 7, gave moments to 7 of 18 that have no magnetic order, and made weak magnets' moments several times too large. Its competing phases and elements may have used any of our builds. Put on one zero, their energies agreed within 0.13 meV per atom in nine of ten, but about one magnetic run in fifty ended in another state."}, "notes": ["The moments are spins alone, and a site's is that within a sphere whose radius is about 0.4 of its atom's shortest bond.", "A label such as Sc1 counts that element's sites, in the structure's order."], "caution": "Some of these results are doubtful; see the notes after them.", "values": {"magnetic_order": "antiferromagnetic", "kind_of_order_is_decided_in_this_method": true, "net_moment_μB_per_formula_unit": 0.0, "site_moments_μB": {"Sc1": [0.18, -0.18], "Sc2": [0.04, -0.04], "Sc3": [0.15, -0.15]}, "list_of_orders": [{"order": "the ground state's order (spins opposed in none of the Sc1–Sc1 pairs at 3.48 Å and all of the Sc3–Sc3 pairs at 6.30 Å)", "energy_meV_per_magnetic_atom": -4.7}, {"order": "parallel spins", "energy_meV_per_magnetic_atom": 0}, {"order": "spins opposed in all of the Sc1–Sc1 pairs at 3.48 Å and none of the Sc3–Sc3 pairs at 6.30 Å", "energy_meV_per_magnetic_atom": 5.3}]}, "structure": {"cell": {"a": 10.333, "b": 4.128, "c": 13.326, "beta": 109.62}, "sites": [["Sc", "4i", 0.0164, 0, 0.3739], ["Sc", "4i", 0.1049, 0, 0.9238], ["Sc", "4i", 0.2347, 0, 0.2228], ["Ga", "4i", 0.3739, 0, 0.4496], ["Ga", "4i", 0.385, 0, 0.9256], ["Ga", "4i", 0.4819, 0, 0.7738], ["Al", "4i", 0.2672, 0, 0.6065]], "relaxed_in": "r²SCAN", "starting_structure": "a calculated one from the Alexandria database"}, "ground_state": {"method": "r²SCAN", "program": "dft", "energy_above_hull_meV_per_atom": 37}, "notes_on_the_results": {"notes": ["By their coarse meshes of k-points, the list's energies can be several meV off.", "Spins are parallel out to 5.56 Å, and opposed in all of the Sc3–Sc3 pairs at 6.28 Å and in all at 6.39 Å. DFT often gives a metal weak moments that the real one lacks, so this one's may not be real.", "This is the lowest state found from 27 collinear starts. The list's distances and energies, per magnetic atom, are from rougher runs with fewer k-points, on the structure relaxed from parallel spins. With the two compared states relaxed and with the full k-points, this state lies 6.3 meV per magnetic atom below parallel spins. The list leaves out the state without moments, which lies at +6.2. The atoms that count as magnetic here are 2/3 of the Sc."]}}